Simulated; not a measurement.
{"formula": "TaRuPt2", "space_group": "I4/mmm", "property": "plasma frequency and Fermi velocity", "method": {"name": "r²SCAN", "program": "The DFT code and BoltzTraP2 26.3.1", "known_error": "In our tests on 28 metals, its plasma frequencies missed the measured ones by 13% in the median and were mostly too high, most of all in the magnets Fe and FeSn, at 1.7 and 2.6 times the measured."}, "notes": ["BoltzTraP2 interpolated the bands from 301 irreducible k-points. The sums over the Fermi surface are at 300 K, without spin–orbit coupling. The plasma frequency is Drude's, unscreened. All electrons are taken to have one mean free path λ, which isn't calculated. Correlations that make electrons heavier are left out.", "These are the figures of the magnetic order that is given, and can change much with that order.", "The remaining notes are on the crystal's structure and ground state.", "The magnetic orders were compared without spin–orbit coupling, which is strong on Ru, and can change which is lowest.", "r²SCAN can give a metal moments that are too large, or that the real one lacks, and can choose the wrong order."], "structure": {"cell": {"a": 3.869, "c": 8.137}, "sites": [["Ta", "2a", 0, 0, 0], ["Ru", "2b", 0, 0, 0.5], ["Pt", "4d", 0, 0.5, 0.25]], "relaxed_in": "r²SCAN", "starting_structure": "a calculated one from the Alexandria database"}, "values": {"plasma_frequency_eV": 3.66, "rms_fermi_velocity_1e5_m_per_s": 4.23, "resistivity_times_mean_free_path_1e-16_ohm_m2": 17.9, "lowest_plasma_frequency_eV": 3.24, "highest_plasma_frequency_eV": 4.37, "resistivity_times_mean_free_path_along_best_axis_1e-16_ohm_m2": 13.1, "resistivity_times_mean_free_path_along_worst_axis_1e-16_ohm_m2": 22.0, "spin_polarisation_of_current_percent": -23}, "ground_state": {"method": "r²SCAN", "program": "dft", "energy_above_hull_meV_per_atom": 79, "magnetic_order": "ferromagnetic"}, "notes_on_the_results": {"notes": ["The plasma frequency is 3.24 eV in the ab plane and 4.37 along c, with a root mean square of 3.66.", "The resistivity times λ is 22.0 × 10⁻¹⁶ Ω m² in the ab plane and 13.1 along c, with a harmonic mean of 17.9.", "The mean plasma frequency is 2.27 eV for the majority spin and 2.87 eV for the minority spin, which add in squares. In these sums the two spins have 0.22 and 0.21 states per eV and atom, with root-mean-square velocities of 3.69 and 4.73 × 10⁵ m/s. With one relaxation time, the current's spin polarisation is 23%, in favour of the minority spin."]}, "run_times": {"this_property": ["r²SCAN single point with band energies, 3 runs (4 atoms, 3,456 k-points, spin-polarised): from 12 s (bands at 114 k-points) to 31 s (bands at 320 k-points) on 16 vCPUs (Intel Xeon), summing to 57 s.", "BoltzTraP2, band interpolation and Boltzmann transport, 2 runs (4 atoms): 10 s (10 bands, 114 irreducible k-points) and 13 s (11 bands, 301 irreducible k-points) on 4 vCPUs (AMD EPYC).", "Together these used 17 vCPU-minutes."]}}